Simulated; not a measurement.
{"formula": "CaUGe2O7", "space_group": "C2", "property": "refractive index and optical absorption", "method": {"name": "r²SCAN+U by independent particles, moved to HSE06's gap, without excitons, local fields, phonons or spin–orbit coupling", "program": "dft", "known_error": "We have no test on magnets, and in our tests on 54 other crystals with direct gaps over 1.2 eV, it missed the refractive index measured below the gap by 3% on average."}, "notes": ["In a magnet one shift for all transitions is crude, and those within an ion's own shell, which colour many such crystals, are missing. With uranium, spin–orbit coupling could lower the edge by anything from almost nothing to about 1.2 eV, and no value from this spectrum is corrected for that. If p, d or f levels of uranium form a band edge, spin–orbit coupling mixes them, which can brighten a weak or forbidden transition, though not one that parity forbids, and can shrink the spread between polarisations. r²SCAN+U misplaces the f levels of uranium, so the transitions from or to them are unreliable.", "Spin–orbit coupling, which is left out, splits a partly filled f shell, and may change the gap and this spectrum markedly.", "The onsets share the error of HSE06's gap. We have no test on such magnets, and in our tests on four magnetic dioxides of actinides HSE06 missed the measured gap by 0.3 eV on average.", "Coordinates of k are in the reciprocal axes of the conventional cell.", "The remaining notes are on the crystal's structure and ground state.", "The ground state's moments on uranium are the spins alone, without the orbital moments that spin–orbit coupling brings. The real moments on uranium, and their order, may be quite different, or they may vanish.", "In our tests on UO₂, CeO₂ and CeF₃, the gap in r²SCAN+U was about 1 to 3 eV too narrow (against the measured gaps in Chen and Kaltsoyannis, J. Phys. Chem. C 126, 11426, 2022; Lukens et al., Chemical Science, 2023; and Itoh et al., Journal of Luminescence, 2009).", "With spin–orbit coupling a gap in r²SCAN+U is usually too narrow, so it needn't be nearer the real one than the gap without.", "r²SCAN+U can choose the wrong magnetic order, or give one to a crystal that really has none."], "caution": "The crystal's structure or ground state is in some doubt; see the notes after the results.", "structure": {"cell": {"a": 7.174, "b": 9.243, "c": 4.968, "beta": 102.07}, "sites": [["Ca", "2a", 0, 0, 0], ["U", "2a", 0, 0.6098, 0], ["Ge", "4c", 0.2209, 0.2954, 0.4137], ["O", "2b", 0, 0.2611, 0.5], ["O", "4c", 0.113, 0.7999, 0.2745], ["O", "4c", 0.2197, 0.4545, 0.2224], ["O", "4c", 0.2486, 0.6444, 0.7851]], "relaxed_in": "r²SCAN+U (U = 1 eV on uranium)", "starting_structure": "a calculated one from the Alexandria database"}, "values": {"refractive_index_at_long_wavelengths": 1.79, "electronic_permittivity": 3.21, "refractive_index_at_589_nm": 1.82, "refractive_index_at_589_nm_by_polarisation": {"at 7° from c": 1.8, "nearly perpendicular to the bc plane": 1.82, "along b": 1.83}, "birefringence_at_long_wavelengths": 0.03, "birefringence_at_589_nm": 0.031, "abbe_number": 41, "onset_of_direct_absorption_at_1_per_μm_eV": 3.3, "onset_above_band_gap_eV": 0.16, "onset_of_direct_absorption_at_10_per_μm_eV": 5.9, "direct_absorption_at_589_nm_per_μm": 0, "efficiency_of_an_ideal_solar_cell_0.5_μm_thick_by_direct_absorption_percent": 1.1}, "ground_state": {"method": "r²SCAN+U", "program": "dft", "energy_above_hull_meV_per_atom": 45, "magnetic_order": "ferromagnetic", "kind_of_order_is_decided_in_this_method": false}, "notes_on_the_results": {"notes": ["Every transition is moved up by 1.25 eV, which makes the least direct gap 3.30 eV, as in HSE06. The band gap in HSE06 is 3.14 eV, and without phonons nothing is absorbed between the two.", "The transition across r²SCAN+U's least direct gap, at the zone-boundary point k = (0.5, 0.5, −0.5), is forbidden or nearly so: its Kane energy 2|p|²/m is under 0.01 eV. No transition at that point up to 3.0 eV higher has a mean Kane energy of 1 eV.", "Some polarisation reaches 1 per μm at 3.30 eV, and at 3.40 eV all of them do, a spread of 0.10 eV. The first polarisation lies at 8° from c and the last at 40° from a, 70° apart. In between, the strongest absorption falls back to 1.6 per μm, at 3.40 eV.", "Sunlight (AM1.5G) offers 1.2 mA/cm² above the band gap of 3.14 eV, of which a film 500 nm thick on a mirror, with no reflection at its front, absorbs 0.4 by direct transitions. With only the radiative loss of a perfect absorber with that gap, a film's efficiency would be 1.1%.", "The remaining notes are on the crystal's structure and ground state.", "The magnetic order is undecided, since the lowest states are too close to rank with confidence.", "The gap depends on the order: in r²SCAN+U and on the same k-points, another state, with opposed spins and no net moment, has a gap that is 0.11 eV wider."]}, "run_times": {"this_property": ["HSE06 single point with band energies, 2 runs (11 atoms, 54 k-points, bands at 5 k-points, spin-polarised): 3.7 to 3.8 min each on 16 vCPUs.", "PBEsol+U single point, 2 runs (11 atoms, 16 k-points, spin-polarised): 7 to 23 s each on 4 vCPUs (Intel Xeon).", "PBEsol+U search for the lowest filling of the orbitals (11 atoms, 16 k-points, spin-polarised, light settings): 32 s on 4 vCPUs (Intel Xeon).", "r²SCAN+U single point with independent-particle optics, 2 runs (11 atoms, 256 k-points, spin-polarised): 2.0 min (1 k-point for the optics, 34 empty bands) and 20 min (52 empty bands, k·p interpolation between the k-points) on 16 vCPUs (Intel Xeon).", "Together these used 7.9 vCPU-hours."]}}